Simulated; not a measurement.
{"formula": "CuZn2Ga6", "space_group": "R3", "property": "electric field gradients and quadrupole couplings", "method": {"name": "r²SCAN", "program": "dft", "known_error": "In our tests on 74 crystals, 83 quadrupole couplings of various elements lay typically 10% from the measured ones, and within 25% four times in five, though small ones can be far off."}, "notes": ["The gradients are for atoms at rest. Vzz is the tensor's principal value of largest size. A coupling is the size of eQVzz/h, for the isotope's tabulated quadrupole moment Q (Stone, IAEA, INDC(NDS)-0833, 2021). A site's number counts its element's sites in the structure's order."], "values": {"sites": {"Cu": {"Vzz_1e21_V_per_m2": -0.62, "asymmetry": 0.0, "Vzz_axis": "along c (towards a neighbouring Zn)", "isotope": "63Cu", "quadrupole_coupling_size_MHz": 3.28, "highest_NQR_line_MHz": 1.64}, "Zn1": {"Vzz_1e21_V_per_m2": -3.92, "asymmetry": 0.0, "isotope": "67Zn", "quadrupole_coupling_size_MHz": 11.6, "highest_NQR_line_MHz": 3.47}, "Zn2": {"Vzz_1e21_V_per_m2": -2.55, "asymmetry": 0.0, "isotope": "67Zn", "quadrupole_coupling_size_MHz": 7.51, "highest_NQR_line_MHz": 2.25}, "Ga1": {"Vzz_1e21_V_per_m2": -3.15, "asymmetry": 0.71, "isotope": "69Ga", "quadrupole_coupling_size_MHz": 13.0, "highest_NQR_line_MHz": 7.03}, "Ga2": {"Vzz_1e21_V_per_m2": -5.5, "asymmetry": 0.39, "isotope": "69Ga", "quadrupole_coupling_size_MHz": 22.8, "highest_NQR_line_MHz": 11.7}}}, "structure": {"cell": {"a": 5.988, "c": 14.885}, "sites": [["Cu", "3a", 0, 0, 0], ["Zn", "3a", 0, 0, 0.1674], ["Zn", "3a", 0, 0, 0.3331], ["Ga", "9b", 0.0352, 0.6029, 0.2316], ["Ga", "9b", 0.0699, 0.4204, 0.4094]], "relaxed_in": "r²SCAN", "starting_structure": "a calculated one from the Alexandria database"}, "ground_state": {"method": "r²SCAN", "program": "dft", "energy_above_hull_meV_per_atom": 143, "magnetic_order": "none"}, "notes_on_the_results": {"notes": ["By Löwdin's projections, Cu's d orbitals hold 9.69 electrons, and dxy + dx²−y² − (dxz + dyz)/2 − dz² is +0.02, with z along the axis of Vzz. These counts move charge from anions to cations, so they compare only between sites with like neighbours, and to about 0.03 electron. A positive imbalance makes Vzz more positive, but uneven p orbitals, which aren't counted, often outweigh it.", "At Zn1, Zn2, Ga1 and Ga2, a coarser mesh of k-points may change the gradient by up to a quarter, or by 0.04 × 10²¹ V/m² where it is small."]}, "run_times": {"this_property": ["r²SCAN single point with electric field gradients, 2 runs (9 atoms): 50 s (11×11×11 k-mesh) and 57 s (14×14×14 k-mesh) on 16 vCPUs (Intel Xeon).", "r²SCAN single point (9 atoms, 8×8×8 k-mesh): 86 s on 4 vCPUs (Intel Xeon).", "Together these used 34 vCPU-minutes."]}}